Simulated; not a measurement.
{"formula": "CePaCo2P2", "space_group": "P-3m1", "property": "orbital make-up of the electronic states", "method": {"name": "r²SCAN, with Löwdin's projections of the states", "program": "our DFT code", "known_error": "In our tests on 61 crystals, our DFT code and VASP agreed within 0.05 eV on a centre and 1 point on a share nine times in ten, but another choice of orbitals often changes a share by 10 to 60% of itself, and typically moves a centre by 0.1 eV, or by 0.3 for an early metal's d and 0.7 for a metal's p."}, "notes": ["Our DFT code projects the states on free atoms' orbitals, made orthogonal by Löwdin's method, and our own script averages over energy, so counts and shares are approximate.", "A shell's centre is the mean energy of the middle 80% of its filled states, over all its element's atoms, and its marks are the means around their 10% and 90% points. Its count includes its share of the bonds, so a formally empty shell has one too.", "Energies are from the Fermi level, and states are counted down to −12 eV, or −17 for Ce 5d, Pa 6d and P 3p. A shell may have gaps between its marks, so its centre is a mean and needn't be a level. Weight in a distant band can pull a mark far out, and the centre too.", "In reality the 5f states of Pa are much changed by spin–orbit coupling and by correlation, which are left out, so their figures are only a rough guide.", "Densities of states are of both spins, and are converged to about 5%, except beside narrow peaks and in dips. Those at the Fermi level are averaged over about 0.1 eV, so beside a steep edge they take in its tail.", "The rest of the states lies in shells that aren't named, such as most elements' outer s, or in no orbital, as between the atoms. Most metals' empty p shells aren't projected on, so their neighbours' counts and shares take in part of that weight.", "The d shells of Ce and Pa are wide enough to take in part of the neighbours' states, so their weight in the filled states and at the Fermi level can be too high.", "These states are calculated without spin–orbit coupling, which would split Ce 4f.", "The remaining notes are on the crystal's structure and ground state.", "Few compounds of Pa have been made, so a missing competing phase is likelier than usual.", "r²SCAN leaves the 4f electron of trivalent Ce at the Fermi level, which can make an insulator a metal. A partly filled 4f shell has several states in r²SCAN, and a calculation can end in one that is up to 0.1 eV per atom above the lowest. r²SCAN puts the magnetic metals Cr, Fe and Co too low in energy beside many of their compounds, so one that has been made can seem unstable, most of all where that element is among its competing phases.", "DFT can miss strong correlation in the 5f bands of protactinium, so the real states at the Fermi level may be quite different.", "r²SCAN can give a metal moments that are too large, or that the real one lacks, and can choose the wrong order."], "structure": {"cell": {"a": 3.88, "c": 7.811}, "sites": [["Ce", "1a", 0, 0, 0], ["Pa", "1b", 0, 0, 0.5], ["Co", "2d", "1/3", "2/3", 0.2827], ["P", "2d", "1/3", "2/3", 0.7555]], "relaxed_in": "r²SCAN", "starting_structure": "a calculated one from the Alexandria database"}, "values": {"filled_shells": {"Ce 5d": {"electrons_per_atom": 2.4, "centre_eV": -2.74, "lower_mark_eV": null, "upper_mark_eV": -0.4}, "Ce 4f": {"electrons_per_atom": 1.1, "centre_eV": -0.66, "lower_mark_eV": -2.8, "upper_mark_eV": -0.1}, "Pa 6d": {"electrons_per_atom": 3.3, "centre_eV": null, "lower_mark_eV": null, "upper_mark_eV": -0.6}, "Pa 5f": {"electrons_per_atom": 1.7, "centre_eV": -1.39, "lower_mark_eV": -4.0, "upper_mark_eV": -0.2}, "Co 3d": {"electrons_per_atom": 7.9, "centre_eV": -1.83, "lower_mark_eV": -3.9, "upper_mark_eV": -0.7}, "P 3p": {"electrons_per_atom": 3.6, "centre_eV": -3.83, "lower_mark_eV": -5.4, "upper_mark_eV": -1.1}}, "states_at_the_fermi_level_per_eV_per_atom": 0.44, "mean_states_per_eV_per_atom_in_ranges_from_the_fermi_level": {"−1.5 to 0 eV": 1.19, "−0.3 to 0 eV": 0.73, "0 to 0.3 eV": 0.68, "0 to 1.5 eV": 2.36}, "shares_at_the_fermi_level_percent": {"Ce 4f": 34, "Co 3d": 17, "Pa 5f": 17, "Pa 6d": 12, "Ce 5d": 9, "P 3p": 5, "the rest": 6}, "states_at_the_fermi_level_per_eV_per_atom_of_its_element": {"Ce 5d": 0.23, "Ce 4f": 0.92, "Pa 6d": 0.31, "Pa 5f": 0.45, "Co 3d": 0.23, "P 3p": 0.069}}, "ground_state": {"method": "r²SCAN", "program": "our DFT code", "energy_above_hull_meV_per_atom": 14, "magnetic_order": "antiferromagnetic"}, "notes_on_the_results": {"notes": ["Part of Pa 6d lies far down, among the s bands, which pull its lower mark down to −8.5 eV, and can pull its centre too, which comes out at −3.09 eV, so neither is given as a value.", "Part of Ce 5d lies far down, among the s bands, which pull its lower mark down to −8.4 eV, so that isn't given as a value.", "Within 1.5 eV of the Fermi level the density of states, per eV and atom and averaged over about 0.1 eV, is highest (3.78) at +1.00 eV. Within 1.5 eV of the Fermi level it is lowest (0.44) at the Fermi level."]}, "run_times": {"this_property": ["Our DFT code, r²SCAN single point with density of states (12 atoms, 363 k-points, 2,000-point k-mesh for the density of states, spin-polarised): 55 s on 16 vCPUs (Intel Xeon)."]}}